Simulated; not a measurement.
{"formula": "Ga2O(PO4)", "space_group": "P-1", "property": "lattice thermal conductivity", "of": {"temperature_K": 600}, "method": {"name": "the phonons' Boltzmann equation with three-phonon, four-phonon and isotope scattering, and wave-like tunnelling between branches, on forces from r²SCAN", "program": "The DFT code, phono3py 4.13 and FourPhonon 1.3, with our own scripts for the force constants", "known_error": "In our test of r²SCAN near 300 K on 7 crystals with such strongly damped phonons, it was typically a factor of 1.4 from the measured value, and mostly too low."}, "notes": ["The crystal is taken as perfectly ordered, and any mixing of its elements on one kind of site, as in a solid solution, would usually lower the conductivity, and greatly if their masses differ widely.", "The conductivity is a mean over directions, for the perfect lattice as it is at 0 K, whether or not that survives to this temperature.", "The force constants were fitted to the forces in 142 randomly displaced supercells, with Born charges found by perturbation theory with r²SCAN.", "The strongest bonds set the cubic forces' share, which says little of a loosely held atom.", "The carriers' medians are weighted by the heat that each mode carries, and that of the free path needn't be the product of the other two. These medians follow whichever modes still carry the heat, so more scattering can raise them.", "Branches are counted from the lowest at each wavevector.", "The phonons' mesh has 441 wavevectors, and a listed mode's share of the heat is that of all its equivalent wavevectors together. The modes nearest Γ also stand for the longer waves that the mesh misses, so their shares, and those of the lowest frequencies, depend on the mesh. The four-phonon rates are sampled at random, so the lifetime and share of a mode that is scattered mostly that way can be far off.", "Tunnelling between branches is in the conductivity, and is left out of the shares of the heat and of the medians.", "An element's sites are numbered in the order in which the structure lists them.", "Wavevectors q are in the reciprocal axes of the conventional cell.", "The remaining notes are on the crystal's structure and ground state.", "The gap in r²SCAN is typically 20 to 30% too narrow, by our tests."], "caution": "Some of these results are doubtful; see the notes after them.", "structure": {"cell": {"a": 4.699, "b": 6.376, "c": 6.627, "alpha": 110.16, "beta": 105.3, "gamma": 101.5}, "sites": [["Ga", "2i", 0.0584, 0.3175, 0.4823], ["Ga", "2i", 0.3523, 0.8696, 0.2526], ["P", "2i", 0.3384, 0.317, 0.1115], ["O", "2i", 0.0765, 0.3031, 0.9129], ["O", "2i", 0.217, 0.1749, 0.2402], ["O", "2i", 0.2519, 0.9234, 0.5308], ["O", "2i", 0.4173, 0.7772, 0.9646], ["O", "2i", 0.4968, 0.582, 0.2894]], "relaxed_in": "r²SCAN", "starting_structure": "a guess, made by putting other elements into another crystal's structure, and relaxing or resizing it with learned potentials"}, "values": {"conductivity_W_per_m_K": 1.8, "conductivity_by_axis_W_per_m_K": {"a": 1.9, "b": 1.4, "c": 1.9}, "principal_conductivities_W_per_m_K": [1.3, 2.0, 2.1], "isotopically_pure_conductivity_W_per_m_K": 1.8, "conductivity_in_100_nm_grains_W_per_m_K": 1.7, "conductivity_by_axis_within_one_100_nm_grain_W_per_m_K": {"a": 1.9, "b": 1.3, "c": 1.7}, "frequency_below_which_heat_is_carried_in_100_nm_grains_cm-1": {"50%": 118, "90%": 589}, "percent_of_heat_by_the_lowest_three_branches_in_100_nm_grains": 44, "lattice_thermal_diffusivity_mm2_per_s": 0.54, "isochoric_heat_capacity_MJ_per_m3_K": 3.42, "heat_carriers": {"median_free_path_nm": 2.3, "median_speed_km_per_s": 3.2, "median_lifetime_ps": 0.81, "percent_of_heat_capacity_that_carries_half_the_heat": 1.1}, "frequency_below_which_heat_is_carried_cm-1": {"50%": 98, "90%": 546}, "percent_of_heat_by_frequency_cm-1": {"0 to 100": 51, "100 to 200": 20, "200 to 300": 10, "300 to 400": 5, "400 to 500": 3, "500 to 600": 2, "600 to 700": 2, "700 to 800": 0, "800 to 900": 0, "900 to 1000": 2, "over 1000": 4}, "percent_of_heat_by_branch": {"1": 17, "2": 20, "3": 13, "4": 7, "5": 3, "6": 3, "7 to 48": 37}, "modes_that_carry_the_most_heat": [{"branch": 3, "at": "q = (0, 0, 1/7)", "equivalent_wavevectors": 2, "frequency_cm-1": 59, "speed_km_per_s": 7.2, "lifetime_ps": 7.2, "percent_of_heat": 6.3}, {"branch": 2, "at": "q = (0, 1/7, 0)", "equivalent_wavevectors": 2, "frequency_cm-1": 35, "speed_km_per_s": 4.1, "lifetime_ps": 19, "percent_of_heat": 5.5}, {"branch": 1, "at": "q = (0, 0, 1/7)", "equivalent_wavevectors": 2, "frequency_cm-1": 27, "speed_km_per_s": 3.5, "lifetime_ps": 18, "percent_of_heat": 3.5}, {"branch": 1, "at": "q = (1/9, 0, 0)", "equivalent_wavevectors": 2, "frequency_cm-1": 30, "speed_km_per_s": 3.9, "lifetime_ps": 8.5, "percent_of_heat": 2.4}, {"branch": 2, "at": "q = (1/9, 0, −1/7)", "equivalent_wavevectors": 2, "frequency_cm-1": 37, "speed_km_per_s": 3.9, "lifetime_ps": 8.4, "percent_of_heat": 2.2}, {"branch": 1, "at": "q = (1/9, 0, −1/7)", "equivalent_wavevectors": 2, "frequency_cm-1": 33, "speed_km_per_s": 3.7, "lifetime_ps": 7.1, "percent_of_heat": 1.7}, {"branch": 2, "at": "q = (1/9, −1/7, 0)", "equivalent_wavevectors": 2, "frequency_cm-1": 38, "speed_km_per_s": 3.8, "lifetime_ps": 5.9, "percent_of_heat": 1.5}, {"branch": 2, "at": "q = (1/9, 0, 0)", "equivalent_wavevectors": 2, "frequency_cm-1": 39, "speed_km_per_s": 4.3, "lifetime_ps": 4.1, "percent_of_heat": 1.4}], "heat_capacity_weighted_anharmonic_linewidth_percent_of_frequency": 7.4, "cubic_forces_at_classical_thermal_displacements_percent_of_harmonic": 18, "four_phonon_percent_of_heat_carrying_phonons_scattering": 29, "tunnelling_percent_of_conductivity": 39}, "ground_state": {"method": "r²SCAN", "program": "dft", "energy_above_hull_meV_per_atom": 62, "magnetic_order": "none"}, "notes_on_the_results": {"notes": ["The direction of the lowest principal value lies 22° from b.", "The conductivity would be 36% higher without four-phonon scattering, and unchanged in the relaxation-time approximation.", "Our own correction for the longest sound waves, which phono3py's mesh samples poorly, gives 9% of the conductivity.", "The grains' walls are taken to scatter every phonon. The conductivity in grains includes 0.72 W/(m K) of tunnelling, which was calculated again with the walls' scattering added to the modes' widths. The values by axis within one grain include tunnelling.", "Tunnelling isn't calculated again for the mean values without four-phonon scattering and with one isotope of each element, but is held at 0.72 W/(m K).", "By the fitted force constants, the lowest optical mode at Γ is 80 cm⁻¹, with 98% of its kinetic energy on Ga (80% on Ga2 and 18% on Ga1); and the lowest mode of the waves that double the cell, at q = (0, 1/2, 0), is 55 cm⁻¹, with 74% of its kinetic energy on Ga (54% on Ga1 and 21% on Ga2) and 18% on O. A mode can be low because its atoms are heavy, so these shares needn't show which atom is held most loosely.", "At 600 K its phonons are strongly damped. Heat then also shifts their frequencies, which is left out, and can change the value by a third or more.", "A separate calculation of its harmonic spectrum, by frozen waves, found no imaginary mode at its own wavevectors."]}, "run_times": {"this_property": ["Drawing of randomly displaced supercells: 2 s on 4 vCPUs (AMD EPYC).", "r²SCAN single point, 88 runs: from 7 s (64 atoms, 2×2×2 k-mesh) to 24 s (80 atoms, 9 k-points) on 16 vCPUs, summing to 18 min.", "r²SCAN single point, 58 runs: from 11 s (48 atoms, 4 k-points) to 40 s (64 atoms, 6 k-points) on 4 vCPUs (Intel Xeon), summing to 23 min.", "r²SCAN DFPT permittivity and Born charges with their ground state (16 atoms, 60 k-points, further k-points of its own for the field's response): 31 s on 16 vCPUs (Intel Xeon).", "phono3py and FourPhonon, phonon Boltzmann transport with three-phonon scattering and randomly sampled four-phonon processes, after a fit of force constants to given forces (16 atoms, 441 three-phonon q-points): 11 min on 16 vCPUs (AMD EPYC).", "Together these used 9.5 vCPU-hours."]}}